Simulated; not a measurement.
{"formula": "BaCd2Ge2", "space_group": "I4/mmm", "property": "electric field gradients and quadrupole couplings", "method": {"name": "r²SCAN", "program": "dft", "known_error": "In our tests on 74 crystals, 83 quadrupole couplings of various elements lay typically 10% from the measured ones, and within 25% four times in five, though small ones can be far off."}, "notes": ["The gradients are for atoms at rest. Vzz is the tensor's principal value of largest size. A coupling is the size of eQVzz/h, for the isotope's tabulated quadrupole moment Q (Stone, IAEA, INDC(NDS)-0833, 2021)."], "caution": "Some of these results are doubtful; see the notes after them.", "structure": {"cell": {"a": 4.741, "c": 11.179}, "sites": [["Ba", "2a", 0, 0, 0], ["Cd", "4d", 0, 0.5, 0.25], ["Ge", "4e", 0, 0, 0.386]], "relaxed_in": "r²SCAN", "starting_structure": "a measured one from the Crystallography Open Database"}, "values": {"sites": {"Ba": {"Vzz_1e21_V_per_m2": 4.34, "asymmetry": 0.0, "Vzz_axis": "along c", "isotope": "137Ba", "quadrupole_coupling_size_MHz": 24.8, "highest_NQR_line_MHz": 12.4}, "Cd": {"Vzz_1e21_V_per_m2": -3.92, "asymmetry": 0.0}, "Ge": {"Vzz_1e21_V_per_m2": 7.34, "asymmetry": 0.0, "isotope": "73Ge", "quadrupole_coupling_size_MHz": 34.8, "highest_NQR_line_MHz": 5.8}}}, "ground_state": {"method": "r²SCAN", "program": "dft", "energy_above_hull_meV_per_atom": 0, "magnetic_order": "none"}, "notes_on_the_results": {"notes": ["At Cd and Ge, a coarser mesh of k-points may change the gradient by up to a quarter, or by 0.04 × 10²¹ V/m² where it is small."]}, "run_times": {"this_property": ["r²SCAN single point with electric field gradients, 2 runs (5 atoms): 17 s (1,600 k-points) and 24 s (3,200 k-points) on 4 vCPUs (AMD EPYC)."]}}